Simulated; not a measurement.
{"formula": "Pd", "space_group": "Fm-3m", "property": "the elastic constants, and the bulk, shear and Young's moduli", "method": {"name": "small strains, starting from the crystal as relaxed in rVV10", "program": "VASP 6.6.1", "run_in": "rVV10", "as_run": ["VASP strained the relaxed crystal, in rVV10."], "in_general": "The cell is strained slightly along each independent direction, its atoms are relaxed, and the elastic constants are read from the stresses, in the ground state's own method and magnetic order. The moduli are Hill's means for a dense polycrystal at 0 K. They say how a perfect crystal gives at first, and nothing of when it yields or breaks. Our DFT code, VASP or ABINIT gives the forces and stresses, and our own scripts fit the constants to them. Outside our DFT code they also relax the atoms, and they correct VASP's stress for its cutoff."}, "notes": ["VASP strained the relaxed crystal, in rVV10."], "caution": "Some of these results are doubtful; see the notes after them.", "values": {"bulk_modulus_in_GPa": 159, "shear_modulus_in_GPa": 44, "Young's_modulus_in_GPa": 120}, "structure": {"cell": {"a": 3.981}, "sites": [["Pd", "4a", 0, 0, 0]], "relaxed_in": "rVV10", "starting_structure": "a measured one from the Crystallography Open Database"}, "notes_on_the_results": {"notes": ["Elastic constants in GPa (atoms relaxed under strains of about 2%): C₁₁ = 188, C₁₂ = 144, C₄₄ = 69.8.", "A polycrystal, by Hill's mean: bulk modulus 159 GPa, shear modulus 43.7 GPa, Young's modulus 120 GPa, Poisson's ratio 0.37. The crystal is so anisotropic that the mean is only a rough guide, since Reuss's and Voigt's bounds put the shear modulus between 36.9 and 50.5 GPa."]}, "run_times": {"this_calculation": ["The learned potential PET-OMat, finite-difference Hessian to precondition DFT's relaxation, 3 runs (1 atom): 1 s each on 4 vCPUs (AMD EPYC), summing to 3 s.", "VASP, rVV10 relaxation in a fixed cell for the elastic constants, 3 runs (1 atom, 29×29×29 k-mesh, spin-polarised, 1 step): 55 s to 3.4 min each on 16 vCPUs (Intel Xeon), summing to 7.7 min.", "Together these used 2.0 vCPU-hours."]}}